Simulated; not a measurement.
{"formula": "CaPdO3", "space_group": "P6_322", "property": "effective masses", "method": {"name": "r²SCAN without spin–orbit coupling or phonons, as the bare bands' conductivity masses, averaged over each edge's carriers at 300 K", "program": "The DFT code and BoltzTraP2 26.3.1"}, "notes": ["A carrier's mass is the harmonic mean over directions.", "The distance to the next band is the least at one k-point, among the states within 0.1 eV of the edge.", "Coordinates of k are in the reciprocal axes of the conventional cell.", "The remaining notes are on the crystal's structure and ground state.", "In our tests on compounds of Rh, Ir, Pd, Pt or Au with oxygen or a halogen, the gap in r²SCAN was typically 30 to 50% narrower than HSE06's, which may itself be too wide."], "caution": "Some of these results are doubtful; see the notes after them.", "structure": {"cell": {"a": 5.423, "c": 5.312}, "sites": [["Ca", "2c", "1/3", "2/3", 0.25], ["Pd", "2b", 0, 0, 0.25], ["O", "6g", 0.7214, 0, 0]], "relaxed_in": "r²SCAN", "starting_structure": "a calculated one from the Alexandria database"}, "values": {"electron_mass_mₑ": 3.2, "electron_masses_by_direction_mₑ": {"in the ab plane": 7.1, "along c": 1.5}, "electron_density_of_states_mass_mₑ": 13, "effective_density_of_conduction_states_at_300_K_per_cm3": 1.2e+21, "conduction_bottom_at": "near k = (0.34, 0.31, 0.27)", "distance_to_the_next_conduction_band_eV": 0.0, "hole_mass_mₑ": 4.2, "hole_masses_by_direction_mₑ": {"in the ab plane": 15, "along c": 1.7}, "hole_density_of_states_mass_mₑ": 11, "effective_density_of_valence_states_at_300_K_per_cm3": 9.6e+20, "valence_top_at": "M", "distance_to_the_next_valence_band_eV": 0.0}, "ground_state": {"method": "r²SCAN", "program": "dft", "energy_above_hull_meV_per_atom": 52, "magnetic_order": "none"}, "notes_on_the_results": {"notes": ["The gap of these bands, 1.99 eV, is well under HSE06's with spin–orbit coupling, 3.40, so their edges may be other states than the real ones, or have other shapes.", "The remaining notes are on the crystal's structure and ground state.", "The crystal lies 52 meV per atom above another structure of this formula, one built by analogy with a form of CaRhO₃, in space group P2_1/m."], "on_the_method": {"known_error": "We have no test on bands as narrow as its electrons' and holes', whose masses depend strongly on the functional, and whose real carriers often hop as small polarons."}}, "run_times": {"this_property": ["r²SCAN single point with band energies, 2 runs (10 atoms, 5×5×5 k-mesh): 7 s (bands at 1 k-point) and 14 s (bands at 50 k-points) on 4 vCPUs (AMD EPYC).", "r²SCAN single point with band energies, 5 runs (10 atoms, 5×5×5 k-mesh): from 8 s (bands at 251 k-points) to 12 s (bands at 320 k-points) on 16 vCPUs (AMD EPYC), summing to 50 s.", "BoltzTraP2, band interpolation and Boltzmann transport (10 atoms, 6 bands, 763 irreducible k-points): 44 s on 4 vCPUs (Intel Xeon).", "Together these used 18 vCPU-minutes."]}}